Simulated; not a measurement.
{"formula": "Bi2NiMnO6", "space_group": "P2_1/c", "property": "shifts of the vibrations at Γ with pressure", "method": {"name": "harmonic modes at Γ, from force constants by displacements in r²SCAN+U, in cells with 2% less and more volume, with the shape and atoms relaxed, in the same magnetic order", "program": "The DFT code, with our own scripts for the modes and their slopes", "known_error": "We haven't tested a magnet's slopes against measurement, but in 14 insulators without moments, half of 62 measured slopes, all under 10 cm⁻¹ per GPa, were met within 0.4."}, "notes": ["A Grüneisen parameter is −d ln ν/d ln V, and a slope is that times the frequency over the bulk modulus, both at zero pressure and 0 K.", "Under 50 cm⁻¹ neither a Grüneisen parameter nor a slope counts as a value, since a small error in the forces can change them much.", "In our tests, two codes' Grüneisen parameters differed by up to 0.15 for lines above 170 cm⁻¹, and mostly by up to 0.4 for those from 90 to 150, and none under 90 was compared. For a line near 90 cm⁻¹ that pressure softens fast, they were −5.9 and −4.4.", "Polar modes are taken at their transverse frequencies.", "The cell's angles change too, so the axes' changes needn't add up to the volume's.", "Wavevectors q are in the reciprocal axes of the conventional cell.", "The vibrations are calculated without spin–orbit coupling, which can shift them with such heavy atoms.", "The remaining notes are on the crystal's structure and ground state.", "In our tests on oxides, the gap in r²SCAN with a U missed measured ones by 0.5 eV on average, and was about as often too wide as too narrow.", "r²SCAN+U can choose the wrong magnetic order, or give one to a crystal that really has none."], "caution": "Some of these results are doubtful; see the notes after them.", "structure": {"cell": {"a": 5.359, "b": 5.624, "c": 9.371, "beta": 124.77}, "sites": [["Bi", "4e", 0.235, 0.0554, 0.7425], ["Ni", "2a", 0, 0, 0], ["Mn", "2d", 0.5, 0, 0.5], ["O", "4e", 0.1702, 0.1888, 0.4662], ["O", "4e", 0.2586, 0.7198, 0.4525], ["O", "4e", 0.3442, 0.0291, 0.2589]], "relaxed_in": "r²SCAN+U (U = 2.4 eV on Ni and 1.7 eV on Mn)", "starting_structure": "a calculated one from the Materials Project"}, "values": {"highest_mode_slope_cm-1_per_GPa": null, "highest_mode_gruneisen_parameter": null, "least_gruneisen_parameter_of_modes_from_50_cm-1": null, "modes": [{"frequency_cm-1": 49, "symmetry": "Ag", "allowed_in": "Raman", "gruneisen_parameter": null, "slope_cm-1_per_GPa": null, "kinetic_energy_and_motion": "Bi 89%"}, {"frequency_cm-1": 53, "symmetry": "Au", "allowed_in": "infrared", "gruneisen_parameter": null, "slope_cm-1_per_GPa": null, "kinetic_energy_and_motion": "Bi 98%"}, {"frequency_cm-1": 64, "symmetry": "Bu", "allowed_in": "infrared", "gruneisen_parameter": null, "slope_cm-1_per_GPa": null, "kinetic_energy_and_motion": "O 49%, Bi 30%"}, {"frequency_cm-1": 70, "symmetry": "Bg", "allowed_in": "Raman", "gruneisen_parameter": null, "slope_cm-1_per_GPa": null, "kinetic_energy_and_motion": "Bi 99%"}, {"frequency_cm-1": 74, "symmetry": "Ag", "allowed_in": "Raman", "gruneisen_parameter": -0.6, "slope_cm-1_per_GPa": -0.3, "kinetic_energy_and_motion": "Bi 98%"}, {"frequency_cm-1": 89, "symmetry": "Au", "allowed_in": "infrared", "gruneisen_parameter": 2.2, "slope_cm-1_per_GPa": 1.5, "kinetic_energy_and_motion": "Bi 87%"}, {"frequency_cm-1": 92, "symmetry": "Ag", "allowed_in": "Raman", "gruneisen_parameter": null, "slope_cm-1_per_GPa": null, "kinetic_energy_and_motion": "Bi 91%"}, {"frequency_cm-1": 93, "symmetry": "Bu", "allowed_in": "infrared", "gruneisen_parameter": null, "slope_cm-1_per_GPa": null, "kinetic_energy_and_motion": "Bi 53%, O 29%"}, {"frequency_cm-1": 99, "symmetry": "Bu", "allowed_in": "infrared", "gruneisen_parameter": null, "slope_cm-1_per_GPa": null, "kinetic_energy_and_motion": "Bi 67%, O 20%"}, {"frequency_cm-1": 110, "symmetry": "Bg", "allowed_in": "Raman", "gruneisen_parameter": 0.7, "slope_cm-1_per_GPa": 0.6, "kinetic_energy_and_motion": "Bi 98%"}, {"frequency_cm-1": 119, "symmetry": "Au", "allowed_in": "infrared", "gruneisen_parameter": null, "slope_cm-1_per_GPa": null, "kinetic_energy_and_motion": "O 36%, Bi 32%, Mn 20%"}, {"frequency_cm-1": 140, "symmetry": "Bg", "allowed_in": "Raman", "gruneisen_parameter": null, "slope_cm-1_per_GPa": null, "kinetic_energy_and_motion": "Bi 95%"}, {"frequency_cm-1": 156, "symmetry": "Au", "allowed_in": "infrared", "gruneisen_parameter": null, "slope_cm-1_per_GPa": null, "kinetic_energy_and_motion": "Ni 45%, O 37%, Mn 15%"}, {"frequency_cm-1": 173, "symmetry": "Bu", "allowed_in": "infrared", "gruneisen_parameter": 0.55, "slope_cm-1_per_GPa": 0.7, "kinetic_energy_and_motion": "Ni 43%, O 28%, Mn 27%"}, {"frequency_cm-1": 205, "symmetry": "Ag", "allowed_in": "Raman", "gruneisen_parameter": null, "slope_cm-1_per_GPa": null, "kinetic_energy_and_motion": "O 89%"}, {"frequency_cm-1": 207, "symmetry": "Bg", "allowed_in": "Raman", "gruneisen_parameter": null, "slope_cm-1_per_GPa": null, "kinetic_energy_and_motion": "O 100%"}, {"frequency_cm-1": 208, "symmetry": "Au", "allowed_in": "infrared", "gruneisen_parameter": 1.03, "slope_cm-1_per_GPa": 1.6, "kinetic_energy_and_motion": "Ni 74%"}, {"frequency_cm-1": 230, "symmetry": "Bu", "allowed_in": "infrared", "gruneisen_parameter": 1.88, "slope_cm-1_per_GPa": 3.2, "kinetic_energy_and_motion": "Ni 54%, O 35%"}, {"frequency_cm-1": 235, "symmetry": "Au", "allowed_in": "infrared", "gruneisen_parameter": null, "slope_cm-1_per_GPa": null, "kinetic_energy_and_motion": "O 41%, Ni 36%, Mn 20%"}, {"frequency_cm-1": 237, "symmetry": "Bu", "allowed_in": "infrared", "gruneisen_parameter": null, "slope_cm-1_per_GPa": null, "kinetic_energy_and_motion": "O 48%, Ni 47%"}, {"frequency_cm-1": 245, "symmetry": "Bg", "allowed_in": "Raman", "gruneisen_parameter": null, "slope_cm-1_per_GPa": null, "kinetic_energy_and_motion": "O 97%"}, {"frequency_cm-1": 253, "symmetry": "Ag", "allowed_in": "Raman", "gruneisen_parameter": null, "slope_cm-1_per_GPa": null, "kinetic_energy_and_motion": "O 92%"}, {"frequency_cm-1": 254, "symmetry": "Au", "allowed_in": "infrared", "gruneisen_parameter": null, "slope_cm-1_per_GPa": null, "kinetic_energy_and_motion": "Ni 46%, O 42%"}, {"frequency_cm-1": 261, "symmetry": "Bu", "allowed_in": "infrared", "gruneisen_parameter": null, "slope_cm-1_per_GPa": null, "kinetic_energy_and_motion": "Ni 76%, O 20%"}, {"frequency_cm-1": 263, "symmetry": "Au", "allowed_in": "infrared", "gruneisen_parameter": null, "slope_cm-1_per_GPa": null, "kinetic_energy_and_motion": "Ni 51%, Mn 24%, O 23%"}, {"frequency_cm-1": 285, "symmetry": "Ag", "allowed_in": "Raman", "gruneisen_parameter": 2.17, "slope_cm-1_per_GPa": 4.6, "kinetic_energy_and_motion": "O 99%"}, {"frequency_cm-1": 292, "symmetry": "Au", "allowed_in": "infrared", "gruneisen_parameter": null, "slope_cm-1_per_GPa": null, "kinetic_energy_and_motion": "O 81%"}, {"frequency_cm-1": 300, "symmetry": "Bg", "allowed_in": "Raman", "gruneisen_parameter": 1.38, "slope_cm-1_per_GPa": 3.1, "kinetic_energy_and_motion": "O 97%"}, {"frequency_cm-1": 305, "symmetry": "Bu", "allowed_in": "infrared", "gruneisen_parameter": 1.15, "slope_cm-1_per_GPa": 2.6, "kinetic_energy_and_motion": "O 62%, Ni 19%, Mn 18%"}, {"frequency_cm-1": 322, "symmetry": "Ag", "allowed_in": "Raman", "gruneisen_parameter": null, "slope_cm-1_per_GPa": null, "kinetic_energy_and_motion": "O 99%"}, {"frequency_cm-1": 325, "symmetry": "Bu", "allowed_in": "infrared", "gruneisen_parameter": null, "slope_cm-1_per_GPa": null, "kinetic_energy_and_motion": "O 68%, Mn 22%"}, {"frequency_cm-1": 341, "symmetry": "Au", "allowed_in": "infrared", "gruneisen_parameter": null, "slope_cm-1_per_GPa": null, "kinetic_energy_and_motion": "O 85%"}, {"frequency_cm-1": 356, "symmetry": "Bg", "allowed_in": "Raman", "gruneisen_parameter": null, "slope_cm-1_per_GPa": null, "kinetic_energy_and_motion": "O 99%"}, {"frequency_cm-1": 363, "symmetry": "Au", "allowed_in": "infrared", "gruneisen_parameter": 0.87, "slope_cm-1_per_GPa": 2.4, "kinetic_energy_and_motion": "O 79%, Mn 18%"}, {"frequency_cm-1": 373, "symmetry": "Bu", "allowed_in": "infrared", "gruneisen_parameter": null, "slope_cm-1_per_GPa": null, "kinetic_energy_and_motion": "Mn 54%, O 39%"}, {"frequency_cm-1": 379, "symmetry": "Au", "allowed_in": "infrared", "gruneisen_parameter": null, "slope_cm-1_per_GPa": null, "kinetic_energy_and_motion": "Mn 50%, O 48%"}, {"frequency_cm-1": 381, "symmetry": "Bg", "allowed_in": "Raman", "gruneisen_parameter": 1.32, "slope_cm-1_per_GPa": 3.8, "kinetic_energy_and_motion": "O 99%"}, {"frequency_cm-1": 387, "symmetry": "Ag", "allowed_in": "Raman", "gruneisen_parameter": 1.55, "slope_cm-1_per_GPa": 4.5, "kinetic_energy_and_motion": "O 100%"}, {"frequency_cm-1": 397, "symmetry": "Bu", "allowed_in": "infrared", "gruneisen_parameter": 1.53, "slope_cm-1_per_GPa": 4.5, "kinetic_energy_and_motion": "O 68%, Mn 31%"}, {"frequency_cm-1": 407, "symmetry": "Au", "allowed_in": "infrared", "gruneisen_parameter": 1.05, "slope_cm-1_per_GPa": 3.2, "kinetic_energy_and_motion": "O 65%, Mn 32%"}, {"frequency_cm-1": 411, "symmetry": "Bu", "allowed_in": "infrared", "gruneisen_parameter": 1.09, "slope_cm-1_per_GPa": 3.3, "kinetic_energy_and_motion": "O 55%, Mn 44%"}, {"frequency_cm-1": 415, "symmetry": "Ag", "allowed_in": "Raman", "gruneisen_parameter": 0.22, "slope_cm-1_per_GPa": 0.7, "kinetic_energy_and_motion": "O 100%"}, {"frequency_cm-1": 454, "symmetry": "Bu", "allowed_in": "infrared", "gruneisen_parameter": 1.0, "slope_cm-1_per_GPa": 3.4, "kinetic_energy_and_motion": "O 88%"}, {"frequency_cm-1": 464, "symmetry": "Au", "allowed_in": "infrared", "gruneisen_parameter": 1.53, "slope_cm-1_per_GPa": 5.3, "kinetic_energy_and_motion": "O 86%; stretches Ni–O"}, {"frequency_cm-1": 466, "symmetry": "Bg", "allowed_in": "Raman", "gruneisen_parameter": 1.6, "slope_cm-1_per_GPa": 5.5, "kinetic_energy_and_motion": "O 100%; stretches Ni–O and Mn–O"}, {"frequency_cm-1": 467, "symmetry": "Ag", "allowed_in": "Raman", "gruneisen_parameter": 2.22, "slope_cm-1_per_GPa": 7.7, "kinetic_energy_and_motion": "O 100%; stretches Mn–O and Ni–O"}, {"frequency_cm-1": 486, "symmetry": "Ag", "allowed_in": "Raman", "gruneisen_parameter": 1.55, "slope_cm-1_per_GPa": 5.6, "kinetic_energy_and_motion": "O 100%; stretches Mn–O and Ni–O"}, {"frequency_cm-1": 488, "symmetry": "Bu", "allowed_in": "infrared", "gruneisen_parameter": 1.89, "slope_cm-1_per_GPa": 6.8, "kinetic_energy_and_motion": "O 88%; stretches Mn–O and Ni–O"}, {"frequency_cm-1": 489, "symmetry": "Bg", "allowed_in": "Raman", "gruneisen_parameter": 0.98, "slope_cm-1_per_GPa": 3.5, "kinetic_energy_and_motion": "O 100%"}, {"frequency_cm-1": 489, "symmetry": "Au", "allowed_in": "infrared", "gruneisen_parameter": 2.38, "slope_cm-1_per_GPa": 8.7, "kinetic_energy_and_motion": "O 87%; stretches Mn–O"}, {"frequency_cm-1": 513, "symmetry": "Au", "allowed_in": "infrared", "gruneisen_parameter": null, "slope_cm-1_per_GPa": null, "kinetic_energy_and_motion": "O 85%; stretches Mn–O and Ni–O"}, {"frequency_cm-1": 518, "symmetry": "Bu", "allowed_in": "infrared", "gruneisen_parameter": null, "slope_cm-1_per_GPa": null, "kinetic_energy_and_motion": "O 89%; stretches Mn–O and Ni–O"}, {"frequency_cm-1": 530, "symmetry": "Bu", "allowed_in": "infrared", "gruneisen_parameter": 1.46, "slope_cm-1_per_GPa": 5.8, "kinetic_energy_and_motion": "O 84%; stretches Mn–O and Ni–O"}, {"frequency_cm-1": 553, "symmetry": "Au", "allowed_in": "infrared", "gruneisen_parameter": null, "slope_cm-1_per_GPa": null, "kinetic_energy_and_motion": "O 73%, Mn 27%; stretches Mn–O"}, {"frequency_cm-1": 566, "symmetry": "Bg", "allowed_in": "Raman", "gruneisen_parameter": null, "slope_cm-1_per_GPa": null, "kinetic_energy_and_motion": "O 99%; stretches Ni–O and Mn–O"}, {"frequency_cm-1": 591, "symmetry": "Bg", "allowed_in": "Raman", "gruneisen_parameter": 1.3, "slope_cm-1_per_GPa": 5.7, "kinetic_energy_and_motion": "O 100%; stretches Mn–O and Ni–O"}, {"frequency_cm-1": 609, "symmetry": "Ag", "allowed_in": "Raman", "gruneisen_parameter": null, "slope_cm-1_per_GPa": null, "kinetic_energy_and_motion": "O 100%; stretches Mn–O and Ni–O"}], "bulk_modulus_GPa": 134, "percent_change_of_axes_for_1_percent_of_volume": {"a": 0.11, "b": 0.6, "c": 0.31}}, "ground_state": {"method": "r²SCAN+U", "program": "dft", "energy_above_hull_meV_per_atom": 19, "magnetic_order": "ferromagnetic"}, "notes_on_the_results": {"notes": ["The lines at 49, 53, 64, 70, 92, 93, 99, 119, 140, 156, 205, 207, 235, 237, 245, 253, 254, 261, 263, 292, 322, 325, 341, 356, 373, 379, 513, 518, 553, 566 and 609 cm⁻¹ move too unevenly on the two sides to have a single slope. Squeezing and stretching give Grüneisen parameters of 17.68 and −27.91 at 49 cm⁻¹; 4.76 and −5.00 at 53 cm⁻¹; 0.61 and −36.64 at 64 cm⁻¹; 1.98 and −0.39 at 70 cm⁻¹; 1.18 and −3.77 at 92 cm⁻¹; 3.37 and −3.70 at 93 cm⁻¹; 1.70 and −1.46 at 99 cm⁻¹; 3.67 and −1.26 at 119 cm⁻¹; 1.01 and −0.52 at 140 cm⁻¹; 1.08 and −0.97 at 156 cm⁻¹; 1.44 and −1.59 at 205 cm⁻¹; −2.01 and −6.24 at 207 cm⁻¹; 2.50 and 0.76 at 235 cm⁻¹; 1.70 and 0.26 at 237 cm⁻¹; −0.12 and −1.76 at 245 cm⁻¹; 0.11 and −1.67 at 253 cm⁻¹; 1.52 and −0.22 at 254 cm⁻¹; 0.79 and −0.37 at 261 cm⁻¹; 1.79 and 1.01 at 263 cm⁻¹; 0.98 and −0.36 at 292 cm⁻¹; −0.71 and −2.05 at 322 cm⁻¹; 1.04 and 0.11 at 325 cm⁻¹; −0.12 and −0.66 at 341 cm⁻¹; 0.42 and −0.36 at 356 cm⁻¹; 0.29 and −0.77 at 373 cm⁻¹; 0.30 and −0.29 at 379 cm⁻¹; 1.42 and 0.61 at 513 cm⁻¹; 1.41 and 0.79 at 518 cm⁻¹; 1.20 and 0.60 at 553 cm⁻¹; 1.48 and 0.80 at 566 cm⁻¹; 1.39 and 0.74 at 609 cm⁻¹. Any other figure for such a line is the mean of the two sides', and counts as no value.", "Its harmonic spectrum, by frozen waves, has a mode of 50i cm⁻¹ at q = (1/2, 0, 0), so the crystal may distort at 0 K, and all of this is for the undistorted structure."]}, "run_times": {"this_property": ["r²SCAN+U relaxation in a fixed cell, 9 runs (20 atoms, 168 k-points, spin-polarised): from 55 s (4 steps) to 94 s (6 steps) on 16 vCPUs (AMD EPYC), summing to 11 min.", "r²SCAN+U finite-difference Γ-point phonons with their ground state, 4 runs (20 atoms, spin-polarised): from 9.7 min (96 k-points) to 43 min (378 k-points) on 16 vCPUs, summing to 1.8 h.", "Together these used 32 vCPU-hours."]}}